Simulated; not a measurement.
{"formula": "Hf5Mn4Rh", "space_group": "P4/mmm", "property": "orbital make-up of the electronic states", "method": {"name": "r²SCAN, with Löwdin's projections of the states", "program": "our DFT code", "known_error": "In our tests on 61 crystals, our DFT code and VASP agreed within 0.05 eV on a centre and 1 point on a share nine times in ten, but another choice of orbitals often changes a share by 10 to 60% of itself, and typically moves a centre by 0.1 eV, or by 0.3 for an early metal's d and 0.7 for a metal's p."}, "notes": ["Our DFT code projects the states on free atoms' orbitals, made orthogonal by Löwdin's method, and our own script averages over energy, so counts and shares are approximate.", "A shell's centre is the mean energy of the middle 80% of its filled states, over all its element's atoms, and its marks are the means around their 10% and 90% points. Its count includes its share of the bonds, so a formally empty shell has one too.", "Energies are from the Fermi level, and states are counted down to −12 eV, or −17 for Hf 5d. A shell may have gaps between its marks, so its centre is a mean and needn't be a level. Weight in a distant band can pull a mark far out, and the centre too.", "Densities of states are of both spins, and are converged to about 5%, except beside narrow peaks and in dips. Those at the Fermi level are averaged over about 0.1 eV, so beside a steep edge they take in its tail.", "The rest of the states lies in shells that aren't named, such as most elements' outer s, or in no orbital, as between the atoms. Most metals' empty p shells aren't projected on, so their neighbours' counts and shares take in part of that weight.", "These states are calculated without spin–orbit coupling, which would split Hf 5d.", "The remaining notes are on the crystal's structure and ground state.", "r²SCAN can give a metal moments that are too large, or that the real one lacks, and can choose the wrong order.", "r²SCAN's large moments on Mn made several metals' volumes over 5% too large in our tests."], "values": {"filled_shells": {"Hf 5d": {"electrons_per_atom": 3.1, "centre_eV": -2.26, "lower_mark_eV": -4.2, "upper_mark_eV": -0.6}, "Mn 3d": {"electrons_per_atom": 5.9, "centre_eV": -1.78, "lower_mark_eV": -3.3, "upper_mark_eV": -0.5}, "Rh 4d": {"electrons_per_atom": 8.3, "centre_eV": -3.33, "lower_mark_eV": -4.6, "upper_mark_eV": -1.6}}, "states_at_the_fermi_level_per_eV_per_atom": 0.71, "mean_states_per_eV_per_atom_in_ranges_from_the_fermi_level": {"−1.5 to 0 eV": 1.24, "−0.3 to 0 eV": 0.69, "0 to 0.3 eV": 0.66, "0 to 1.5 eV": 0.79}, "shares_at_the_fermi_level_percent": {"Mn 3d": 44, "Hf 5d": 37, "Rh 4d": 5, "the rest": 15}, "states_at_the_fermi_level_per_eV_per_atom_of_its_element": {"Hf 5d": 0.52, "Mn 3d": 0.78, "Rh 4d": 0.34}}, "structure": {"cell": {"a": 3.192, "c": 16.241}, "sites": [["Hf", "1a", 0, 0, 0], ["Hf", "2g", 0, 0, 0.2099], ["Hf", "2g", 0, 0, 0.3969], ["Mn", "2h", 0.5, 0.5, 0.1027], ["Mn", "2h", 0.5, 0.5, 0.3035], ["Rh", "1d", 0.5, 0.5, 0.5]], "relaxed_in": "r²SCAN", "starting_structure": "a calculated one from the Alexandria database"}, "ground_state": {"method": "r²SCAN", "program": "our DFT code", "energy_above_hull_meV_per_atom": 88, "magnetic_order": "antiferromagnetic"}, "notes_on_the_results": {"notes": ["Within 1.5 eV of the Fermi level the density of states, per eV and atom and averaged over about 0.1 eV, is highest (1.69) at −1.20 eV. It stays above half of that from −1.88 to −0.33 eV, which reaches beyond those 1.5 eV. Within 1.5 eV of the Fermi level it is lowest (0.60) at +0.55 eV."]}, "run_times": {"this_property": ["Our DFT code, r²SCAN single point with density of states (10 atoms, 363 k-points, 1,764-point k-mesh for the density of states, spin-polarised): 5.5 min on 16 vCPUs (Intel Xeon)."]}}